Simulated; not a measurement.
{"formula": "AgBi(SO4)2", "space_group": "R-3", "property": "band gap under pressure", "method": {"name": "r²SCAN, from cells of slightly less and more volume with the shape and atoms relaxed, at 0 K", "program": "dft", "known_error": "In our tests of r²SCAN on nine mostly stiff crystals without moments, the gap's dE/d ln V was on average 1.0 eV from the measured one and its dE/dP 7 meV per GPa, though a soft crystal's error per GPa can be many times that."}, "notes": ["The slopes leave out spin–orbit coupling, which can change them.", "The remaining notes are on the crystal's structure and ground state.", "r²SCAN puts Cu's and Ag's filled d levels too high, so such a compound's gap is typically 0.8 to 1.5 eV too narrow, and can close.", "With spin–orbit coupling a gap in r²SCAN is usually too narrow, so it needn't be nearer the real one than the gap without."], "caution": "Some of these results are doubtful; see the notes after them.", "structure": {"cell": {"a": 5.037, "c": 21.271}, "sites": [["Ag", "3a", 0, 0, 0], ["Bi", "3b", 0, 0, 0.5], ["S", "6c", 0, 0, 0.2568], ["O", "6c", 0, 0, 0.3247], ["O", "18f", 0.0277, 0.2907, 0.7684]], "relaxed_in": "r²SCAN", "starting_structure": "a calculated one from the Alexandria database"}, "values": {"gap_slope_with_pressure_meV_per_GPa": null, "gap_slope_with_log_volume_eV": null, "least_direct_gap_slope_with_log_volume_eV": null, "hydrostatic_bulk_modulus_GPa": 42.7}, "ground_state": {"method": "r²SCAN", "program": "dft", "energy_above_hull_meV_per_atom": 32, "band_gap_eV": 3.96, "band_gap_with_spin_orbit_eV": 3.13, "magnetic_order": "none"}, "notes_on_the_results": {"notes": ["With 2% less and more volume (steps of 0.02 in ln V), and the shape and atoms relaxed, the pressure changes by +0.92 and −0.79 GPa, which is a bulk modulus of 42.7 GPa. Each 1% of volume changes a by 0.15% and c by 0.70%.", "The r²SCAN gap changes by −11 meV when squeezed and by −3 meV when stretched. Those make no single slope. The squeezed side alone gives a dE/d ln V of 0.54 eV and the stretched side −0.17, and neither counts as a result.", "The least direct gap changes by −7 meV when squeezed and by −13 meV when stretched. Those make no single slope. The squeezed side alone gives a dE/d ln V of 0.36 eV and the stretched side −0.66, and neither counts as a result."]}, "run_times": {"this_property": ["r²SCAN relaxation in a fixed cell, 5 runs (12 atoms, 256 k-points): from 5 s (1 step) to 14 s (5 steps) on 16 vCPUs (AMD EPYC), summing to 47 s.", "r²SCAN single point with band energies, 3 runs (12 atoms, 81 k-points, bands at 50 k-points): 12 s each on 4 vCPUs (AMD EPYC), summing to 36 s.", "Together these used 15 vCPU-minutes."]}}